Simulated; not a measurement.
{"step": "SiFN(CH3)2* → N(CH3)2* + SiF*", "face": "CoSi₂(110)", "about": "Part of a network of reactions for the thermal atomic layer deposition of CoSi2 on itself. The slab was cut from the crystal at rev-vdW-DF2's lattice (a = 5.349 Å), and is 7.6 Å thick, with its lowest 60% of atoms held and Co and Si outermost. In rev-vdW-DF2 its surface energy is 16% above that of the lowest face that was tried, (111), at chemical potentials midway between those of the film's equilibria with its two neighbouring solids. In rev-vdW-DF2's tests of this slab with Cl, CO and an adatom, a finer k-mesh than the energies' moved an energy of adsorption by up to 0.03 eV (1.8%), a wider cell (where the site was the same) by 0.02 eV (1.3%), and more held layers by 0.03 eV (1.8%), where the percentages are of those energies' mean size.", "method": "Plane-wave PAW DFT in our DFT code. rev-vdW-DF2 made the structures and vibrations, from starts that learned potentials proposed, and r²SCAN+rVV10, optB88-vdW and RPBE are single points on those structures. optB88-vdW is close kin to rev-vdW-DF2, so their agreement shows little, and RPBE has no dispersion, so it binds large fragments too weakly. A star marks what is adsorbed. Each fragment is alone in its cell on a clean face, where a film that grows is crowded and rough. Energies are electronic, with no zero-point energy unless they say so. The slab is Co30Si60, with its lowest 54 atoms held, in a cell of 1.21 nm² by 25 Å, with a dipole correction. Its k-mesh is 2×2 shifted for structures and 3×3 shifted for energies, which are extrapolated from a Gaussian smearing of 0.2 eV. Each energy had a search for lower electronic states. rev-vdW-DF2's also tested for a magnet, and the other methods have spin only where it found one. Wavenumbers are with the slab held still, so by the reduced mass the stretch of a bond to one of its atoms is too low, by up to about half where that atom is much the lighter. Reactants and products are each at their lowest found, and apart, from runs that aren't among those timed here. Atoms count as bonded within 1.22 times the sum of their covalent radii plus 0.1 Å, and hollows of different stacking aren't told apart.", "search": "The learned potential PET-MAD began 18 scans and 40 guesses with the bonds half made, and refined the lowest, which it also tried at 24 other places. Another learned potential climbed from 32 copies of the lowest tops. DFT tried 3 of the lowest paths, and a lower one may exist. Moves between sites and conformers are taken to be faster than the step. One calculator jumped between all these structures, which is the likely cause of any warning on its trajectory's energy.", "known_errors": ["Against 15 barriers of small molecules on Ru, Rh, Ir and NiAl, derived from measurements (three are those of functionals that match molecular beams, one of them RPBE), the mean absolute error was 0.41 eV (46% of the mean size) in rev-vdW-DF2, 0.50 (55%) in r²SCAN+rVV10, 0.35 (39%) in optB88-vdW and 0.16 (18%) in RPBE. On average rev-vdW-DF2 put the 7 from the gas 0.56 eV (77%) too low, the 5 splittings on the surface 0.29 eV (31%) too low and the 3 recombinations 0.28 eV (22%) too high. In rev-vdW-DF2, 29 differences between them of over 0.2 eV (0.87 on average) were 58% off, and 86% had the right sign. So rev-vdW-DF2 missed our pass mark (0.2 eV and 25%, with differences under 50% off and 85% right in sign). RPBE met it. Trends between faces are barely tested. No measured case had a halogen, a precursor or a large ligand, or was on Mo or a silicide.", "A random 162 steps were searched again on PET-MAD alone, about three times as hard and from another seed. In rev-vdW-DF2 its top was over 0.1 eV lower (about 14% of a typical barrier) in 24, and that much higher in 11. Only 10 of the lower ones were converged saddles that lead to the products, and those were at most 0.5 eV lower.", "As a test of the program alone, VASP made r²SCAN+rVV10 single points on the same structures for 1099 steps of smaller fragments without spin. Its barriers differed from our DFT code's by a mean 0.004 eV (0.6% of their mean size), and by at most 0.03."], "outcome": "The top is a saddle that was converged on DFT's forces, with a negative curvature along its mode. DFT relaxations from its two sides gave the structures before and after it. Those could stop at 0.05 eV/Å, so either may be a shelf and no true minimum.", "top_above_the_reactants_eV": {"rev-vdW-DF2": 0.49, "r²SCAN+rVV10": 0.53, "optB88-vdW": 0.59, "RPBE": 0.14, "range": "0.45 eV, 103% of their mean size (0.10 eV without RPBE)"}, "reaction_energy_eV": {"rev-vdW-DF2": -0.59, "r²SCAN+rVV10": -0.84, "optB88-vdW": -0.38, "RPBE": -0.79, "range": "0.46 eV, 71% of their mean size (0.46 eV without RPBE)", "signs": "agree"}, "rates": {"about": "By transition-state theory, at kT/h over the highest in free energy of the top and the two sides, with no tunnelling, diffusion or count of equivalent paths. Where two fragments meet, a constant is per site, and is to be multiplied by both coverages. The adsorbate's atoms vibrate harmonically on a rigid slab, with imaginary modes and those under 50 cm⁻¹ raised to that, which understates the entropy of what is loosely bound.", "°C": [200, 300, 400], "forward": {"rev-vdW-DF2_zero_point_change_to_the_top_eV": -0.06, "rev-vdW-DF2_prefactor_over_the_top_at_300_°C_per_s": "3.8e+13", "log10_rate_constant_per_s": {"rev-vdW-DF2": [8.9, 9.8, 10.4], "r²SCAN+rVV10": [8.5, 9.4, 10.1], "optB88-vdW": [7.9, 9.0, 9.7], "RPBE": [12.6, 12.8, 13.0], "range": [4.7, 3.8, 3.3], "range_without_RPBE": [1.0, 0.8, 0.7]}}, "backward": {"rev-vdW-DF2_zero_point_change_to_the_top_eV": -0.02, "rev-vdW-DF2_prefactor_over_the_top_at_300_°C_per_s": "7.9e+12", "log10_rate_constant_per_s": {"rev-vdW-DF2": [1.6, 3.6, 5.0], "r²SCAN+rVV10": [-1.5, 1.0, 2.8], "optB88-vdW": [2.8, 4.6, 5.8], "RPBE": [3.1, 4.9, 6.1], "range": [4.6, 3.9, 3.3], "range_without_RPBE": [4.3, 3.6, 3.0]}}}, "in_rev-vdW-DF2": {"apart": {"SiFN(CH3)2*": "N to 1 Si; Si to 1 Co and 1 Si", "N(CH3)2*": "N to 2 Si", "SiF*": "Si to 2 Co and 4 Si"}, "along_the_path": {"before": {"eV_against_the_top_on_the_structures_mesh": -0.46, "parting_N5–Si10_Å": 1.96, "bonded": "N to 1 Si; Si to 1 Co and 3 Si"}, "top": {"eV_against_the_top_on_the_structures_mesh": 0.0, "parting_N5–Si10_Å": 2.78, "bonded": "N to 1 Si; Si to 2 Co and 4 Si"}, "after": {"eV_against_the_top_on_the_structures_mesh": -0.51, "parting_N5–Si10_Å": 3.59, "bonded": "N to 1 Co and 1 Si; Si to 2 Co and 4 Si"}}, "at_the_top": {"bonds_to_the_slab_Å": {"N5–Si(s)": [1.79], "Si10–Si(s)": [2.52, 2.55, 2.83, 2.86], "Si10–Co(s)": [2.53, 2.58]}, "own_bonds_Å": {"C1–N5": 1.46, "N5–C6": 1.47, "Si10–F11": 1.63}, "bader_charge_e": -0.56, "bader_charges_e": {"C1": 0.32, "N5": -1.38, "C6": 0.32, "Si10": 0.95, "F11": -0.87}, "work_function_eV": {"clean": 5.09, "with_it": 4.71}, "d_band_centre_of_the_bonded_atoms_when_clean_eV": -1.17, "largest_move_of_a_slab_atom_Å": 0.37, "wavenumbers_cm-1": "66i 100 107 109 129 152 179 210 219 235 273 288 322 516 786 918 1027 1062 1106 1125 1221 1384 1408 1411 1426 1429 1448 2888 2897 2944 2967 2995 3012", "structure_Å": "C1 0.00 0.00 2.63; H2 0.40 0.66 3.42; H3 0.81 -0.20 1.91; H4 -0.30 -0.96 3.09; N5 -1.14 0.64 1.98; C6 -2.22 0.84 2.95; H7 -1.85 1.44 3.80; H8 -2.59 -0.13 3.32; H9 -3.06 1.39 2.49; Si10 -0.96 3.28 1.10; F11 -0.91 3.48 2.71; Si(s) -1.53 0.62 0.23; Co(s) -3.11 2.35 0.01; Co(s) 1.27 3.91 0.07; Si(s) -2.81 4.68 0.03; Si(s) 1.04 1.69 -0.11; Si(s) -0.44 5.50 0.02"}}, "notes_on_the_results": {"doubts": ["SiFN(CH3)2* moves an atom of the slab by 1.32 Å, so it doesn't simply lie on the face as that was cut."]}, "run_times": ["a search for a fragment's poses with the learned potential PET-MAD (101 atoms): 797 s on 16 vCPUs (AMD EPYC).", "a search for a step's saddles with the learned potential PET-MAD (101 atoms): 2,360 s on 16 vCPUs (AMD EPYC).", "rev-vdW-DF2 search for a saddle and its ends in our DFT code, with the learned potential PET-MAD choosing the steps (101 atoms): 1,091 s on 16 vCPUs (AMD EPYC).", "rev-vdW-DF2 relaxation of a slab in our DFT code (90 atoms): 25 s on 16 vCPUs (AMD EPYC).", "rev-vdW-DF2 single point on a slab in our DFT code, with a search for lower electronic states, 3 runs (90 to 101 atoms): 59 to 661 s each on 16 vCPUs (AMD EPYC, Intel Xeon).", "r²SCAN+rVV10 single point on a slab in our DFT code, with a search for lower electronic states, 2 runs (90 to 101 atoms): 132 to 161 s each on 16 vCPUs (AMD EPYC).", "optB88-vdW single point on a slab in our DFT code, with a search for lower electronic states, 2 runs (90 to 101 atoms): 77 to 154 s each on 16 vCPUs (AMD EPYC, Intel Xeon).", "RPBE single point on a slab in our DFT code, with a search for lower electronic states, 2 runs (90 to 101 atoms): 38 to 66 s each on 16 vCPUs (AMD EPYC, Intel Xeon).", "searches for saddles and their ends with a learned potential, and not DFT (101 atoms): 28 s on one shared H100.", "rev-vdW-DF2 force constants of an adsorbate by finite differences in our DFT code, 2 runs (101 atoms): 485 to 703 s each on 16 vCPUs (AMD EPYC)."]}